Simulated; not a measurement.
{"formula": "LaAu4In5", "space_group": "C2/m", "property": "relaxed structure and formation energy", "method": {"name": "r²SCAN", "program": "our DFT code", "known_error": "On alloys and other crystals with few anions or none in our tests, it missed measured formation enthalpies by 0.05 eV per atom and volumes by 1.5% on average. Its competing phases and elements may have used any of our builds. Put on one zero, their energies agreed within 0.13 meV per atom in nine of ten, but about one magnetic run in fifty ended in another state."}, "notes": ["A learned potential took the relaxation's first steps, and DFT finished it. No distortion of lower symmetry was looked for, except any that an order of spins or orbitals brings, so the crystal may be unstable against one.", "The values with spin–orbit coupling rest on a further run, with no atom moved. All the others leave it out. In our tests on six compounds, our DFT code and VASP differed by 0.01 eV per atom on average in the coupling's effect on the formation energy.", "The hull is built from a list of measured and predicted phases of these elements, in the same method. Most of those were relaxed by a learned potential and then loosely by DFT, which in a few left the potential's cell as it was.", "In our tests the cohesive energies of 22 transition metals missed by 0.4 eV per atom on average, and a compound carries its elements' errors in proportion.", "The states at the Fermi level are averaged over about 0.1 eV.", "A label such as Au1 counts that element's sites, in the structure's order.", "The formation energy is relative to double hcp La, fcc Au and tetragonal In.", "Our list of phases has no other structure of this formula, so none was compared."], "structure": {"cell": {"a": 15.182, "b": 4.621, "c": 7.254, "beta": 103.18}, "sites": [["La", "2a", 0, 0, 0], ["Au", "4i", 0.2008, 0, 0.2438], ["Au", "4i", 0.461, 0, 0.2834], ["In", "2c", 0, 0, 0.5], ["In", "4i", 0.3166, 0, 0.9895], ["In", "4i", 0.3437, 0, 0.5663]], "relaxed_in": "r²SCAN", "before_relaxation": {"source": "a calculated one from the Alexandria database", "space_group": "C2/m", "cell": {"a": 15.241, "b": 4.655, "c": 7.366, "beta": 102.67}, "sites": [["La", "2a", 0, 0, 0], ["Au", "4i", 0.1994, 0, 0.2437], ["Au", "4i", 0.4627, 0, 0.2771], ["In", "2c", 0, 0, 0.5], ["In", "4i", 0.3173, 0, 0.9878], ["In", "4i", 0.3437, 0, 0.5598]]}}, "values": {"formation_energy_eV_per_atom": -0.434, "energy_above_hull_meV_per_atom": 75, "cohesive_energy_eV_per_atom": 3.4, "band_gap_eV": 0.0, "states_at_fermi_level_per_eV_per_atom": 0.44, "unenhanced_sommerfeld_coefficient_mJ_per_K2_per_mol_of_atoms": 1.04, "density_g_per_cm3": 10.06, "volume_Å3_per_atom": 24.78, "magnetic_order": "none", "formation_energy_with_spin_orbit_eV_per_atom": -0.446, "band_gap_with_spin_orbit_eV": 0.0, "states_at_fermi_level_with_spin_orbit_per_eV_per_atom": 0.45, "dimensions_of_bonding": 3, "is_polar": false, "nearest_neighbours_Å": {"Au–In": 2.69, "La–Au": 3.16}, "neighbours": {"La": "6 Au (2 at 3.16 and 4 at 3.24 Å) and 6 In (4 at 3.61 and 2 at 3.63 Å)", "Au1": "6 In at 2.80 to 2.85 Å and 1 La at 3.16 Å", "Au2": "5 In at 2.69 to 3.01 Å, 1 Au at 3.10 Å and 2 La at 3.24 Å", "In1": "4 Au at 2.78 Å, 4 In at 3.42 Å and 2 La at 3.63 Å", "In2": "4 Au (1 at 2.69, 1 at 2.82 and 2 at 2.84 Å), 3 In (2 at 3.10 and 1 at 3.19 Å) and 2 La at 3.61 Å", "In3": "5 Au at 2.80 to 3.01 Å and 3 In (1 at 3.19 and 2 at 3.42 Å)"}, "lowest_mixture_of_other_formulas": [{"formula": "AuIn2", "space_group": "Fm-3m", "share_of_atoms": 0.533, "formation_energy_eV_per_atom": -0.312, "structure_is_from": "the Materials Project"}, {"formula": "LaAu2In2", "space_group": "I4/mmm", "share_of_atoms": 0.278, "formation_energy_eV_per_atom": -0.7, "structure_is_from": "Alexandria"}, {"formula": "La4Au10In3", "space_group": "Cmce", "share_of_atoms": 0.189, "formation_energy_eV_per_atom": -0.781, "structure_is_by_analogy": true}], "energy_above_that_mixture_meV_per_atom": 75}, "notes_on_the_results": {"notes": ["No lower state came from starting with parallel spins."]}, "run_times": {"relaxation_and_ground_state": ["The learned potential PET-MAD, first guess at the structure, which DFT may not use (10 atoms): 10 s on 4 vCPUs (AMD EPYC).", "Our DFT code, r²SCAN single point, 2 runs (10 atoms): 13 s (128 k-points, light settings) and 17 s (48 k-points, spin-polarised) on 4 vCPUs.", "Our DFT code, r²SCAN single point, 3 runs (10 atoms): from 7 s (128 k-points, spin-polarised, light settings) to 11 s (392 k-points) on 16 vCPUs (AMD EPYC), summing to 27 s.", "Our DFT code, r²SCAN relaxation, 2 runs (10 atoms): 14 s (392 k-points, 4 steps) and 18 s (160 k-points, 5 steps) on 16 vCPUs (AMD EPYC).", "Our DFT code, r²SCAN single point with band energies (10 atoms, 200 k-points, bands at 282 k-points): 16 s on 16 vCPUs (AMD EPYC).", "Our DFT code, r²SCAN single point with density of states (10 atoms, 80 k-points, 640-point k-mesh for the density of states): 11 s on 16 vCPUs (AMD EPYC).", "Our DFT code, r²SCAN+SOC single point with density of states (10 atoms, 80 k-points, 640-point k-mesh for the density of states): 34 s on 16 vCPUs (AMD EPYC).", "Together these used 35 vCPU-minutes."]}}